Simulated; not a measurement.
{"material": "amorphous Al₀.₇Zr₀.₃O₁.₂N₀.₃ on Ge", "family": "amorphous insulators on silicon, germanium and other cubic channels", "design": {"channel": "Ge", "host": "Al", "guest": "Zr", "share": 0.3, "nitrogen": 0.2}, "what": "one periodic stack of amorphous Al₀.₇Zr₀.₃O₁.₂N₀.₃ and Ge(001), with two interfaces", "formula": "Al40Zr17Ge88N20O80", "method": "A stack is periodic, with two abrupt interfaces on Ge(001), and has no native oxide, interlayer, hydrogen or fixed charge. The insulator has just enough extra anions to take the electrons of the faces' cut bonds. The insulator was melted and quenched between the faces by the learned potential PET-MAD, with every mass set to 25 u, under restraints that keep the channel whole, its back bonds free of anions, the anions apart and the film unpolarised. Then r²SCAN relaxed it for up to about eight steps at one k-point, with the channel's inner planes held, and lined up the two sides by the potentials at their atoms. The insulator's edges are medians over 6 cells of the glass alone, which PET-MAD quenched and r²SCAN relaxed. They are from PBE0 with 1/ε∞ of exact exchange, in one snapshot of PET-MAD's zero-point and 300 K vibrations. The channel's edges are HSE06's at r²SCAN's lattice, with the valence edge raised as spin–orbit coupling raises r²SCAN's. The code is our DFT code, but for the channel's lattice and spin–orbit shift and the glass's ε∞, which are VASP's.", "check_against_measurements": {"summary": "This method failed its check, against internal photoemission from one group on 12 channels and photoemission from seven groups on silicon. Between channels, a change in the insulator's conduction edge over the channel's valence edge was 0.68 eV off (root mean square), where 0.5 was allowed and predicting no change gives 0.70. A change of insulator was 0.69 eV off for electrons, against 0.64, and 0.87 for holes, against 0.92. Without silica, both were about twice as far off as predicting no change. Against internal photoemission, the conduction edges of insulators other than silica lay 0.5 eV too low on silicon, on average, and 0.5 eV too high on germanium. Barriers for holes were 0.7 eV too high on average, and Al₂O₃'s and HfO₂'s on silicon 0.9 to 2.3 eV too high. Nine of the alloy channels weren't compared, SiGe among them. The channel's gap, which the barrier for electrons subtracts, is unchecked, as are the density, the permittivity and the bonds.", "properties": {}}, "caveats": ["The potential feels no long-range field, and it sets where the ions near the interface end up, and so the interface's dipole. Melting eight pairs again in r²SCAN moved their mean barriers by up to 0.7 eV, and the standard errors leave that out.", "A stack has a gap if r²SCAN gives it over 0.3 eV at its one k-point. The others are averaged in, and the mean is unsound if they are the majority.", "By our own rule, a cell is partly crystallised if its cations' strongest Bragg peak is over half a perfect crystal's. Glassy ones have 0.15 to 0.4 of it, and some lie between.", "The hybrid's gaps of these glasses can miss those of real films by about 2 eV either way. Silica's is 9.9 eV against a measured 8.9 (Afanas'ev and Stesmans, 2000)."], "against_photoemission": "This very pair wasn't compared. In the check's Al₂O₃ on Ge, the insulator's conduction edge over the channel's valence edge is 0.58 eV above one group's measured value, and the barrier for holes is 0.48 eV above what follows from that group's gap of the insulator. Nitrogen moves the valence edge, and this design may miss by another amount.", "this_stack": {"electron_barrier_ev": 2.386, "hole_barrier_ev": 2.177, "r2scan_gap_at_one_k_point_ev": 0.051}, "mean_of_all_stacks": {"electron_barrier_ev": 2.016, "hole_barrier_ev": 2.547, "percent_with_a_gap": 70.0}, "partly_crystallised": false, "strongest_bragg_peak_of_the_cations": 0.258, "mean_atom_of_the_channel_faces": {"bonds_to_insulator_anions": 1.812, "bonds_to_insulator_cations": 0.125, "bonds_along_the_face": 0.125, "share_with_under_four_bonds": 0.062}, "largest_force_left_ev_angstrom": 0.138, "quench_ps": 13.8, "structure_from_learned_potential": {"lattice_angstrom": [[11.361, 0.0, 0.0], [0.0, 11.361, 0.0], [0.0, 0.0, 31.821]], "sites_fractional": [["Ge", 0.0246, 0.0452, 0.4516], ["Ge", 0.2267, 0.2369, 0.44], ["Ge", 0.9701, 0.4497, 0.4691], ["Ge", 0.2688, 0.7597, 0.4484], ["Ge", 0.544, 0.0395, 0.4385], ["Ge", 0.7537, 0.2497, 0.4499], ["Ge", 0.4461, 0.4549, 0.4466], ["Ge", 0.7353, 0.7451, 0.4527], ["Ge", 0.1025, 0.38, 0.4041], ["Ge", 0.3751, 0.1242, 0.4002], ["Ge", 0.1237, 0.8822, 0.4091], ["Ge", 0.3685, 0.619, 0.4018], ["Ge", 0.621, 0.3703, 0.4055], ["Ge", 0.882, 0.1362, 0.4015], ["Ge", 0.6451, 0.8822, 0.3998], ["Ge", 0.8743, 0.6074, 0.4147], ["Ge", 0.9996, 0.254, 0.3556], ["Ge", 0.2484, 0.9951, 0.3583], ["Ge", 0.9963, 0.7458, 0.3641], ["Ge", 0.2408, 0.4967, 0.358], ["Ge", 0.4994, 0.2513, 0.357], ["Ge", 0.7614, 0.0085, 0.356], ["Ge", 0.5045, 0.7521, 0.3592], ["Ge", 0.7484, 0.5016, 0.3613], ["Ge", 0.125, 0.125, 0.3124], ["Ge", 0.375, 0.375, 0.3124], ["Ge", 0.125, 0.625, 0.3124], ["Ge", 0.375, 0.875, 0.3124], ["Ge", 0.625, 0.125, 0.3124], ["Ge", 0.875, 0.375, 0.3124], ["Ge", 0.625, 0.625, 0.3124], ["Ge", 0.875, 0.875, 0.3124], ["Ge", 0.0, 0.0, 0.2678], ["Ge", 0.25, 0.25, 0.2678], ["Ge", 0.0, 0.5, 0.2678], ["Ge", 0.25, 0.75, 0.2678], ["Ge", 0.5, 0.0, 0.2678], ["Ge", 0.75, 0.25, 0.2678], ["Ge", 0.5, 0.5, 0.2678], ["Ge", 0.75, 0.75, 0.2678], ["Ge", 0.125, 0.375, 0.2231], ["Ge", 0.375, 0.125, 0.2231], ["Ge", 0.125, 0.875, 0.2231], ["Ge", 0.375, 0.625, 0.2231], ["Ge", 0.625, 0.375, 0.2231], ["Ge", 0.875, 0.125, 0.2231], ["Ge", 0.625, 0.875, 0.2231], ["Ge", 0.875, 0.625, 0.2231], ["Ge", 0.0, 0.25, 0.1785], ["Ge", 0.25, 0.0, 0.1785], ["Ge", 0.0, 0.75, 0.1785], ["Ge", 0.25, 0.5, 0.1785], ["Ge", 0.5, 0.25, 0.1785], ["Ge", 0.75, 0.0, 0.1785], ["Ge", 0.5, 0.75, 0.1785], ["Ge", 0.75, 0.5, 0.1785], ["Ge", 0.125, 0.125, 0.1339], ["Ge", 0.375, 0.375, 0.1339], ["Ge", 0.125, 0.625, 0.1339], ["Ge", 0.375, 0.875, 0.1339], ["Ge", 0.625, 0.125, 0.1339], ["Ge", 0.875, 0.375, 0.1339], ["Ge", 0.625, 0.625, 0.1339], ["Ge", 0.875, 0.875, 0.1339], ["Ge", 0.9996, 0.0007, 0.0883], ["Ge", 0.254, 0.2485, 0.0844], ["Ge", 0.0067, 0.4964, 0.0909], ["Ge", 0.2428, 0.7582, 0.0902], ["Ge", 0.4929, 0.0054, 0.0883], ["Ge", 0.7468, 0.2534, 0.092], ["Ge", 0.502, 0.5019, 0.0885], ["Ge", 0.7515, 0.7444, 0.0876], ["Ge", 0.1306, 0.3845, 0.0417], ["Ge", 0.3834, 0.1299, 0.0352], ["Ge", 0.1211, 0.8784, 0.0415], ["Ge", 0.3786, 0.6403, 0.0505], ["Ge", 0.6389, 0.3831, 0.0446], ["Ge", 0.8683, 0.1299, 0.0487], ["Ge", 0.6091, 0.8651, 0.0484], ["Ge", 0.8927, 0.6226, 0.0451], ["Ge", 0.9621, 0.2846, 0.0067], ["Ge", 0.2678, 0.974, 0.9939], ["Ge", 0.0306, 0.7208, 0.9947], ["Ge", 0.2493, 0.5409, 0.0029], ["Ge", 0.5576, 0.2394, 0.9947], ["Ge", 0.7316, 0.9983, 0.0112], ["Ge", 0.4701, 0.7702, 0.9969], ["Ge", 0.8162, 0.4554, 0.0049], ["Al", 0.8632, 0.7983, 0.6345], ["O", 0.727, 0.6158, 0.8113], ["Al", 0.7491, 0.4748, 0.8364], ["Al", 0.5969, 0.1088, 0.9257], ["O", 0.6086, 0.4137, 0.8179], ["Al", 0.6051, 0.6733, 0.9087], ["Zr", 0.8903, 0.9836, 0.7012], ["O", 0.3088, 0.9475, 0.7201], ["N", 0.1477, 0.7693, 0.5821], ["Al", 0.5165, 0.4741, 0.7779], ["Zr", 0.4503, 0.6387, 0.688], ["Al", 0.7134, 0.6159, 0.7563], ["Al", 0.3504, 0.1687, 0.8737], ["N", 0.1723, 0.6631, 0.9762], ["Al", 0.6618, 0.8424, 0.7126], ["O", 0.1081, 0.95, 0.8046], ["O", 0.1115, 0.5951, 0.6913], ["O", 0.5681, 0.5809, 0.7433], ["O", 0.7645, 0.7446, 0.7354], ["Zr", 0.4978, 0.8021, 0.512], ["N", 0.3223, 0.1865, 0.7102], ["O", 0.5021, 0.4715, 0.5847], ["O", 0.759, 0.8626, 0.6686], ["O", 0.8072, 0.4866, 0.9481], ["Zr", 0.4204, 0.3222, 0.685], ["Al", 0.8123, 0.7216, 0.8441], ["N", 0.8534, 0.3394, 0.4878], ["Zr", 0.5247, 0.284, 0.5864], ["Al", 0.1165, 0.257, 0.8461], ["O", 0.9742, 0.325, 0.7177], ["N", 0.6282, 0.2683, 0.9453], ["O", 0.5627, 0.2001, 0.6841], ["N", 0.3283, 0.6286, 0.9062], ["O", 0.2201, 0.036, 0.6444], ["O", 0.2943, 0.4711, 0.6839], ["O", 0.9368, 0.7106, 0.9504], ["O", 0.2392, 0.4082, 0.7634], ["O", 0.901, 0.3907, 0.6021], ["N", 0.5715, 0.5058, 0.9021], ["Al", 0.569, 0.5025, 0.5355], ["O", 0.6501, 0.3685, 0.539], ["Al", 0.0524, 0.3476, 0.5942], ["O", 0.574, 0.9807, 0.8314], ["Zr", 0.723, 0.0184, 0.7927], ["Zr", 0.8256, 0.9439, 0.5379], ["O", 0.6099, 0.0776, 0.985], ["Zr", 0.6041, 0.8601, 0.609], ["Al", 0.8503, 0.267, 0.8418], ["O", 0.5443, 0.6809, 0.9605], ["Al", 0.3055, 0.7201, 0.585], ["Al", 0.4216, 0.5132, 0.9286], ["Al", 0.9313, 0.4218, 0.7547], ["O", 0.7525, 0.115, 0.5426], ["Al", 0.2187, 0.0591, 0.6992], ["N", 0.0636, 0.0826, 0.7148], ["O", 0.7671, 0.1707, 0.8136], ["O", 0.8801, 0.3984, 0.8079], ["Zr", 0.0313, 0.5703, 0.8306], ["O", 0.462, 0.0874, 0.7692], ["O", 0.5668, 0.6958, 0.6398], ["O", 0.8291, 0.5275, 0.7356], ["O", 0.8132, 0.9098, 0.9786], ["O", 0.9016, 0.6513, 0.6525], ["O", 0.7949, 0.7745, 0.5052], ["N", 0.3531, 0.8426, 0.8022], ["Al", 0.2081, 0.5318, 0.7323], ["Al", 0.4366, 0.9848, 0.8092], ["Al", 0.9241, 0.5814, 0.9192], ["O", 0.7564, 0.8649, 0.8249], ["Al", 0.8117, 0.8934, 0.9237], ["Zr", 0.2475, 0.452, 0.5204], ["O", 0.9308, 0.9844, 0.4892], ["O", 0.1809, 0.0886, 0.5712], ["O", 0.1662, 0.0285, 0.9571], ["O", 0.3166, 0.3541, 0.4673], ["Al", 0.6389, 0.8756, 0.8662], ["O", 0.9239, 0.6263, 0.5649], ["O", 0.196, 0.1831, 0.8862], ["O", 0.983, 0.8881, 0.6515], ["O", 0.6809, 0.9877, 0.9068], ["Al", 0.357, 0.815, 0.7444], ["O", 0.1914, 0.3167, 0.5578], ["Al", 0.7708, 0.6807, 0.5544], ["O", 0.6812, 0.2433, 0.6102], ["O", 0.9779, 0.2068, 0.8633], ["O", 0.1425, 0.1916, 0.7959], ["O", 0.3676, 0.4672, 0.9778], ["O", 0.3169, 0.6607, 0.6382], ["Zr", 0.1037, 0.9324, 0.6029], ["Al", 0.9851, 0.8576, 0.7897], ["Al", 0.2305, 0.1727, 0.6161], ["N", 0.6445, 0.1379, 0.4686], ["N", 0.3515, 0.8521, 0.97], ["N", 0.1314, 0.152, 0.4776], ["O", 0.5821, 0.7207, 0.4636], ["O", 0.5219, 0.7641, 0.8717], ["N", 0.6757, 0.9973, 0.7312], ["Al", 0.5966, 0.0754, 0.5209], ["O", 0.735, 0.5582, 0.6005], ["N", 0.8474, 0.1321, 0.6718], ["Al", 0.2173, 0.5063, 0.8817], ["Al", 0.0589, 0.0762, 0.7726], ["N", 0.0808, 0.5104, 0.5088], ["Zr", 0.3661, 0.6921, 0.8442], ["O", 0.4412, 0.7994, 0.5768], ["Al", 0.9931, 0.2111, 0.6827], ["O", 0.8595, 0.5666, 0.8686], ["Al", 0.1169, 0.1827, 0.5342], ["O", 0.4584, 0.3601, 0.7474], ["O", 0.3125, 0.6623, 0.7345], ["O", 0.098, 0.2525, 0.6375], ["Al", 0.5933, 0.5501, 0.6212], ["Al", 0.2619, 0.7563, 0.9306], ["O", 0.4943, 0.1644, 0.5468], ["Al", 0.69, 0.143, 0.6544], ["O", 0.2016, 0.6157, 0.8357], ["O", 0.4545, 0.1244, 0.9093], ["N", 0.4999, 0.8156, 0.7127], ["O", 0.621, 0.9325, 0.5475], ["N", 0.774, 0.8125, 0.5881], ["O", 0.3503, 0.4114, 0.8929], ["O", 0.9863, 0.2393, 0.5563], ["O", 0.2355, 0.835, 0.8823], ["O", 0.9974, 0.8111, 0.7366], ["O", 0.5306, 0.4796, 0.666], ["Al", 0.2021, 0.556, 0.648], ["Al", 0.4726, 0.4138, 0.8545], ["O", 0.4005, 0.2743, 0.8337], ["O", 0.5956, 0.0125, 0.6408], ["Zr", 0.0475, 0.1024, 0.9183], ["O", 0.9117, 0.9997, 0.7738], ["O", 0.2697, 0.5836, 0.5584], ["O", 0.3676, 0.2555, 0.6223], ["O", 0.0675, 0.5483, 0.9008], ["O", 0.4281, 0.5358, 0.8193], ["O", 0.1375, 0.4049, 0.8472], ["O", 0.3227, 0.0454, 0.8398], ["O", 0.0428, 0.5393, 0.7628], ["O", 0.098, 0.5076, 0.6075], ["O", 0.9599, 0.974, 0.5735], ["Al", 0.2336, 0.9163, 0.8356], ["Al", 0.0854, 0.6224, 0.5607], ["Zr", 0.3165, 0.2606, 0.7731], ["N", 0.3273, 0.7722, 0.4981], ["Zr", 0.9544, 0.6562, 0.7153], ["Zr", 0.4904, 0.0414, 0.7106], ["O", 0.9377, 0.9749, 0.9086], ["O", 0.4963, 0.9745, 0.4874], ["O", 0.4477, 0.4973, 0.5011], ["O", 0.7653, 0.3556, 0.8755], ["Al", 0.8858, 0.5425, 0.611], ["N", 0.7405, 0.7626, 0.8969], ["Al", 0.6869, 0.4012, 0.9201], ["N", 0.964, 0.7335, 0.8232], ["O", 0.621, 0.6466, 0.5394], ["O", 0.9845, 0.2238, 0.9569], ["Zr", 0.8078, 0.2822, 0.5542]]}, "structure_after_r2scan": {"lattice_angstrom": [[11.361, 0.0, 0.0], [0.0, 11.361, 0.0], [0.0, 0.0, 31.821]], "sites_fractional": [["Ge", 0.0258, 0.0445, 0.4501], ["Ge", 0.2287, 0.2345, 0.4386], ["Ge", 0.9739, 0.4483, 0.4678], ["Ge", 0.2729, 0.7646, 0.4451], ["Ge", 0.5487, 0.0393, 0.4386], ["Ge", 0.756, 0.2514, 0.4498], ["Ge", 0.4492, 0.4556, 0.4453], ["Ge", 0.7355, 0.7439, 0.4515], ["Ge", 0.1051, 0.378, 0.4031], ["Ge", 0.3781, 0.1218, 0.4002], ["Ge", 0.1221, 0.8828, 0.4068], ["Ge", 0.3702, 0.6182, 0.4004], ["Ge", 0.6215, 0.3693, 0.4046], ["Ge", 0.8829, 0.1366, 0.4009], ["Ge", 0.6465, 0.8821, 0.3991], ["Ge", 0.8738, 0.6061, 0.4139], ["Ge", 0.9999, 0.2537, 0.3549], ["Ge", 0.2492, 0.9959, 0.3578], ["Ge", 0.9952, 0.7443, 0.3633], ["Ge", 0.2414, 0.4963, 0.3575], ["Ge", 0.4992, 0.2506, 0.3568], ["Ge", 0.762, 0.0091, 0.3557], ["Ge", 0.5055, 0.7524, 0.3591], ["Ge", 0.7484, 0.5012, 0.3607], ["Ge", 0.125, 0.125, 0.3124], ["Ge", 0.375, 0.375, 0.3124], ["Ge", 0.125, 0.625, 0.3124], ["Ge", 0.375, 0.875, 0.3124], ["Ge", 0.625, 0.125, 0.3124], ["Ge", 0.875, 0.375, 0.3124], ["Ge", 0.625, 0.625, 0.3124], ["Ge", 0.875, 0.875, 0.3124], ["Ge", 0.0, 0.0, 0.2678], ["Ge", 0.25, 0.25, 0.2678], ["Ge", 0.0, 0.5, 0.2678], ["Ge", 0.25, 0.75, 0.2678], ["Ge", 0.5, 0.0, 0.2678], ["Ge", 0.75, 0.25, 0.2678], ["Ge", 0.5, 0.5, 0.2678], ["Ge", 0.75, 0.75, 0.2678], ["Ge", 0.125, 0.375, 0.2231], ["Ge", 0.375, 0.125, 0.2231], ["Ge", 0.125, 0.875, 0.2231], ["Ge", 0.375, 0.625, 0.2231], ["Ge", 0.625, 0.375, 0.2231], ["Ge", 0.875, 0.125, 0.2231], ["Ge", 0.625, 0.875, 0.2231], ["Ge", 0.875, 0.625, 0.2231], ["Ge", 0.0, 0.25, 0.1785], ["Ge", 0.25, 0.0, 0.1785], ["Ge", 0.0, 0.75, 0.1785], ["Ge", 0.25, 0.5, 0.1785], ["Ge", 0.5, 0.25, 0.1785], ["Ge", 0.75, 0.0, 0.1785], ["Ge", 0.5, 0.75, 0.1785], ["Ge", 0.75, 0.5, 0.1785], ["Ge", 0.125, 0.125, 0.1339], ["Ge", 0.375, 0.375, 0.1339], ["Ge", 0.125, 0.625, 0.1339], ["Ge", 0.375, 0.875, 0.1339], ["Ge", 0.625, 0.125, 0.1339], ["Ge", 0.875, 0.375, 0.1339], ["Ge", 0.625, 0.625, 0.1339], ["Ge", 0.875, 0.875, 0.1339], ["Ge", 0.9997, 0.9995, 0.0882], ["Ge", 0.2548, 0.2475, 0.0844], ["Ge", 0.0063, 0.4963, 0.0902], ["Ge", 0.2432, 0.757, 0.0901], ["Ge", 0.4933, 0.0036, 0.088], ["Ge", 0.7475, 0.2523, 0.0914], ["Ge", 0.5024, 0.5006, 0.0885], ["Ge", 0.751, 0.7437, 0.0877], ["Ge", 0.1297, 0.3811, 0.0411], ["Ge", 0.3828, 0.1263, 0.0341], ["Ge", 0.1203, 0.8754, 0.0408], ["Ge", 0.377, 0.6366, 0.0498], ["Ge", 0.6373, 0.3804, 0.043], ["Ge", 0.8683, 0.1272, 0.0474], ["Ge", 0.6087, 0.8625, 0.0475], ["Ge", 0.889, 0.6205, 0.044], ["Ge", 0.9625, 0.2806, 0.0055], ["Ge", 0.2677, 0.9683, 0.9933], ["Ge", 0.0304, 0.7151, 0.994], ["Ge", 0.248, 0.5371, 0.0021], ["Ge", 0.5577, 0.2325, 0.9938], ["Ge", 0.7321, 0.994, 0.0102], ["Ge", 0.4691, 0.7651, 0.996], ["Ge", 0.8162, 0.4505, 0.0044], ["Al", 0.8653, 0.7893, 0.6341], ["O", 0.7244, 0.6086, 0.8101], ["Al", 0.748, 0.4687, 0.836], ["Al", 0.597, 0.1014, 0.9251], ["O", 0.6089, 0.4065, 0.817], ["Al", 0.6059, 0.6673, 0.9078], ["Zr", 0.8874, 0.9784, 0.7006], ["O", 0.3123, 0.9399, 0.7186], ["N", 0.1508, 0.7653, 0.5818], ["Al", 0.5163, 0.4663, 0.7775], ["Zr", 0.4538, 0.6303, 0.6875], ["Al", 0.7149, 0.6057, 0.7552], ["Al", 0.3504, 0.1612, 0.8726], ["N", 0.1714, 0.6584, 0.9738], ["Al", 0.6642, 0.8319, 0.7119], ["O", 0.1086, 0.9417, 0.8022], ["O", 0.1136, 0.59, 0.6902], ["O", 0.5694, 0.5701, 0.7415], ["O", 0.7668, 0.733, 0.733], ["Zr", 0.5037, 0.8009, 0.5123], ["N", 0.3211, 0.1794, 0.7101], ["O", 0.5065, 0.4662, 0.5826], ["O", 0.7516, 0.8506, 0.6649], ["O", 0.8073, 0.4808, 0.947], ["Zr", 0.4206, 0.3138, 0.6858], ["Al", 0.8117, 0.7145, 0.8424], ["N", 0.8569, 0.3388, 0.4861], ["Zr", 0.5267, 0.2797, 0.5873], ["Al", 0.1152, 0.2504, 0.8455], ["O", 0.977, 0.3194, 0.7163], ["N", 0.6273, 0.2612, 0.9439], ["O", 0.5635, 0.192, 0.6825], ["N", 0.3257, 0.6221, 0.9045], ["O", 0.2216, 0.0281, 0.6445], ["O", 0.2955, 0.4626, 0.6832], ["O", 0.9384, 0.7048, 0.949], ["O", 0.2413, 0.4009, 0.7621], ["O", 0.9062, 0.3856, 0.6021], ["N", 0.5717, 0.4998, 0.9004], ["Al", 0.5768, 0.4961, 0.5342], ["O", 0.6576, 0.3626, 0.5372], ["Al", 0.0576, 0.343, 0.5937], ["O", 0.5744, 0.9743, 0.8309], ["Zr", 0.7212, 0.0126, 0.7918], ["Zr", 0.8317, 0.9391, 0.5369], ["O", 0.6095, 0.0706, 0.9833], ["Zr", 0.6136, 0.8534, 0.6099], ["Al", 0.8495, 0.2604, 0.841], ["O", 0.5401, 0.675, 0.9587], ["Al", 0.3088, 0.7158, 0.5854], ["Al", 0.4213, 0.5086, 0.9278], ["Al", 0.9336, 0.4131, 0.7542], ["O", 0.7589, 0.1107, 0.541], ["Al", 0.2192, 0.0512, 0.6995], ["N", 0.0625, 0.075, 0.7138], ["O", 0.7682, 0.1658, 0.8113], ["O", 0.8819, 0.3918, 0.8072], ["Zr", 0.0311, 0.5625, 0.8304], ["O", 0.4702, 0.0764, 0.7676], ["O", 0.5693, 0.6872, 0.6388], ["O", 0.8307, 0.5177, 0.7349], ["O", 0.8127, 0.9052, 0.977], ["O", 0.9038, 0.6435, 0.6521], ["O", 0.8013, 0.77, 0.5028], ["N", 0.3544, 0.8365, 0.8006], ["Al", 0.2074, 0.5251, 0.732], ["Al", 0.4381, 0.978, 0.8084], ["Al", 0.9221, 0.5755, 0.9184], ["O", 0.7552, 0.8574, 0.8228], ["Al", 0.813, 0.8878, 0.9226], ["Zr", 0.2517, 0.4502, 0.5185], ["O", 0.9273, 0.9792, 0.4847], ["O", 0.1877, 0.0865, 0.5708], ["O", 0.1671, 0.0198, 0.9553], ["O", 0.3193, 0.3557, 0.4637], ["Al", 0.6402, 0.8694, 0.8655], ["O", 0.9281, 0.6169, 0.5636], ["O", 0.1961, 0.1756, 0.8848], ["O", 0.9802, 0.8851, 0.6492], ["O", 0.6831, 0.9828, 0.9052], ["Al", 0.3594, 0.8078, 0.7432], ["O", 0.1939, 0.3157, 0.5547], ["Al", 0.7772, 0.6747, 0.5527], ["O", 0.6865, 0.2391, 0.6093], ["O", 0.977, 0.1989, 0.8619], ["O", 0.1401, 0.1855, 0.7947], ["O", 0.3646, 0.4634, 0.9762], ["O", 0.3213, 0.6505, 0.6368], ["Zr", 0.1057, 0.9278, 0.6031], ["Al", 0.9842, 0.8506, 0.7873], ["Al", 0.2345, 0.1649, 0.6172], ["N", 0.6495, 0.137, 0.4678], ["N", 0.3506, 0.8465, 0.9686], ["N", 0.1332, 0.1506, 0.4761], ["O", 0.583, 0.7198, 0.4618], ["O", 0.5231, 0.757, 0.8702], ["N", 0.6837, 0.9875, 0.7287], ["Al", 0.6037, 0.0723, 0.5215], ["O", 0.7368, 0.5513, 0.5988], ["N", 0.8509, 0.1256, 0.6696], ["Al", 0.2181, 0.5, 0.8805], ["Al", 0.0573, 0.0694, 0.7719], ["N", 0.0856, 0.5098, 0.5054], ["Zr", 0.3661, 0.6867, 0.8436], ["O", 0.4453, 0.7908, 0.5751], ["Al", 0.996, 0.2037, 0.6822], ["O", 0.858, 0.5617, 0.8674], ["Al", 0.1219, 0.1789, 0.5339], ["O", 0.4595, 0.3508, 0.7471], ["O", 0.3145, 0.6559, 0.7327], ["O", 0.1021, 0.2457, 0.6362], ["Al", 0.596, 0.5425, 0.6206], ["Al", 0.2612, 0.7505, 0.9293], ["O", 0.5011, 0.1642, 0.546], ["Al", 0.6925, 0.138, 0.6539], ["O", 0.2011, 0.6097, 0.8338], ["O", 0.4554, 0.1141, 0.9072], ["N", 0.5023, 0.809, 0.711], ["O", 0.6273, 0.9278, 0.5474], ["N", 0.7827, 0.8067, 0.586], ["O", 0.3509, 0.4059, 0.8917], ["O", 0.9901, 0.2371, 0.5546], ["O", 0.2382, 0.8283, 0.8802], ["O", 0.9968, 0.8077, 0.7335], ["O", 0.5314, 0.4697, 0.6639], ["Al", 0.205, 0.5488, 0.6479], ["Al", 0.4741, 0.4081, 0.8543], ["O", 0.4018, 0.2675, 0.8328], ["O", 0.5995, 0.0095, 0.6382], ["Zr", 0.0481, 0.0957, 0.9179], ["O", 0.9107, 0.993, 0.7727], ["O", 0.2699, 0.5867, 0.5543], ["O", 0.3705, 0.2483, 0.6218], ["O", 0.0653, 0.5414, 0.8989], ["O", 0.4278, 0.5292, 0.8182], ["O", 0.1395, 0.3976, 0.8457], ["O", 0.3215, 0.0413, 0.8368], ["O", 0.0465, 0.5301, 0.7612], ["O", 0.1059, 0.5011, 0.6057], ["O", 0.9702, 0.9735, 0.5692], ["Al", 0.2341, 0.91, 0.8337], ["Al", 0.091, 0.6181, 0.56], ["Zr", 0.3147, 0.2538, 0.7734], ["N", 0.3353, 0.7763, 0.4937], ["Zr", 0.956, 0.6482, 0.7161], ["Zr", 0.4936, 0.0309, 0.7095], ["O", 0.9396, 0.9676, 0.9064], ["O", 0.5043, 0.9731, 0.4873], ["O", 0.4543, 0.4917, 0.4997], ["O", 0.7648, 0.3493, 0.8745], ["Al", 0.8868, 0.5368, 0.6106], ["N", 0.7414, 0.757, 0.8954], ["Al", 0.6866, 0.3948, 0.9196], ["N", 0.9605, 0.7221, 0.8183], ["O", 0.6297, 0.6403, 0.5359], ["O", 0.9846, 0.2192, 0.9554], ["Zr", 0.8114, 0.2778, 0.5554]]}, "definitions": "The barrier for holes is the channel's valence edge less the insulator's, and that for electrons is the insulator's conduction edge less the channel's. By our own rule, the glass's valence edge passes over one filled level for every 20 anions, which in oxides usually puts it 0.2 to 0.7 eV under the highest, and with nitrogen can put it further. Its conduction edge passes over up to as many empty levels that are spread over fewer than ten atoms.", "run_times": ["r²SCAN and HSE06 on the channel's crystal in our DFT code (8 atoms): 44 s on 16 vCPUs (Intel Xeon).", "melt, quench and vibrations of the glass with PET-MAD, 6 runs (115 atoms): 2,243 to 3,361 s each on 4 vCPUs (AMD EPYC).", "r²SCAN relaxation of the glass in our DFT code, 6 runs (115 atoms): 124 to 427 s each on 16 vCPUs (AMD EPYC).", "levels of the glass in our DFT code, once with HSE06 and twice with dielectric-dependent PBE0, 6 runs (115 atoms): 169 to 324 s each on 16 vCPUs (AMD EPYC, Intel Xeon).", "melt and quench of the insulator on the channel with PET-MAD, 10 runs (245 atoms): 569 to 1,751 s each on 16 vCPUs (AMD EPYC, Intel Xeon).", "r²SCAN relaxation of the stack in our DFT code, 10 runs (245 atoms): 228 to 1,145 s each on 16 vCPUs (AMD EPYC, Intel Xeon)."]}